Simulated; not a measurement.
{"formula": "ThO2", "space_group": "Fm-3m", "property": "elastic stiffness", "method": {"name": "r²SCAN, from the stresses under strains of about 1% with the atoms relaxed, at 0 K", "program": "dft", "known_error": "In our tests of r²SCAN on semiconductors and insulators without moments, the bulk modulus was typically 6% from the measured one (167 crystals), and the shear modulus 4%, mostly too high (57)."}, "notes": ["The constants are the independent ones, in Voigt's notation.", "The first three moduli are a polycrystal's, as Hill's means of Reuss's and Voigt's bounds, and they give the sound speeds and the Debye temperature. The hydrostatic bulk modulus is a single crystal's, in the limit of zero pressure. The minimum conductivity is Cahill's estimate of what vibrations alone would carry in the same solid fully disordered, at high temperature, and isn't the crystal's.", "An elastically stable crystal can still have unstable vibrations.", "The values leave out spin–orbit coupling.", "The remaining notes are on the crystal's structure and ground state.", "The gap in r²SCAN is typically 20 to 30% too narrow, by our tests."], "values": {"bulk_modulus_GPa": 200, "shear_modulus_GPa": 93.9, "young_modulus_GPa": 244, "poisson_ratio": 0.3, "elastically_stable": true, "elastic_constants_GPa": {"C11": 372, "C12": 114, "C44": 75.9}, "density_g_per_cm3": 9.98, "hydrostatic_bulk_modulus_GPa": 200, "bulk_modulus_bounds_GPa": [200, 200], "shear_modulus_bounds_GPa": [90.8, 97.1], "universal_anisotropy_index": 0.35, "bulk_over_shear_modulus": 2.13, "young_moduli_along_x_y_z_GPa": [318, 318, 318], "linear_compressibilities_along_x_y_z_per_TPa": [1.67, 1.67, 1.67], "longitudinal_sound_speed_km_per_s": 5.71, "transverse_sound_speed_km_per_s": 3.07, "mean_sound_speed_km_per_s": 3.43, "debye_temperature_K": 417, "minimum_lattice_thermal_conductivity_W_per_m_K": 1.1}, "measured": ["The measured bulk modulus is 193 GPa, at 298 K, from the elastic constants, on a single crystal (assessed by Belle and Berman, WAPD-TM-1340, 1978).", "The measured isotropic shear modulus is 97.2 GPa, at 298 K, from the elastic constants, on a single crystal (assessed by Belle and Berman, WAPD-TM-1340, 1978).", "The measured isotropic Young's modulus is 249.7 GPa, at 298 K, from the elastic constants, on a single crystal (assessed by Belle and Berman, WAPD-TM-1340, 1978).", "The measured isotropic Poisson's ratio is 0.284, at 298 K, from the elastic constants, on a single crystal (assessed by Belle and Berman, WAPD-TM-1340, 1978).", "The measured hardness is 7.45 GPa, a Knoop hardness, under a load of 1 kg, at room temperature, on pellets of 98% density (quoted by Belle and Berman, WAPD-TM-1340, 1978).", "The measured elastic constants are C₁₁ = 360.7 GPa, C₁₂ = 111.6 GPa and C₄₄ = 79.5 GPa, at room temperature, by time-domain Brillouin scattering, on a single crystal (Khanolkar et al., arXiv:2303.01539, 2023).", "Crystals usually soften as they warm, so a modulus that is measured at room temperature tends to lie below the true one at 0 K.", "A hardness depends on the load, and on the sample's defects and grain size.", "Measured: C11 367 GPa (cubic, single crystal, 298 K).", "Measured: C11 367 GPa (fluorite, single crystal).", "Measured: C12 106 GPa (fluorite, single crystal).", "Measured: C12 106 GPa (cubic, single crystal, 298 K).", "Measured: C44 79.7 GPa (cubic, single crystal, 298 K).", "Measured: C44 79.43 GPa (single crystal).", "Measured: Debye temperature 560 K.", "Measured: Debye temperature 415 K (low-temperature limit).", "Measured: Poisson's ratio 0.28 (cubic).", "Measured: Poisson's ratio 0.284 (single crystal).", "Measured: Young's modulus 240 GPa (cubic).", "Measured: Young's modulus 261 GPa (polycrystal, 298 K, resonance).", "Measured: Young's modulus 240 GPa (ceramic, 99.5% pure, not fully dense (9.25 g/cm3)).", "Measured: bulk modulus 193 GPa (fluorite, single crystal, from stiffness constants).", "Measured: density 10 g/cm³ (face-centered cubic, 298 K, x-ray).", "Measured: density 10 g/cm³ (fluorite, theoretical density).", "Measured: density 9.8 g/cm³.", "Measured: longitudinal speed of sound 6.02 km/s (298 K).", "Measured: shear modulus 98.1 GPa (ceramic, 293 K, 1.7% porosity, 98% purity, sintered at 1850 C).", "Measured: shear modulus 100.6 GPa (polycrystal, 298 K, resonance).", "Measured: shear modulus 96.9 GPa (fluorite, 298 K, extrapolated to zero porosity).", "Measured: transverse speed of sound 3.12 km/s (fluorite, polycrystal)."], "structure": {"cell": {"a": 5.602}, "sites": [["Th", "4a", 0, 0, 0], ["O", "8c", 0.25, 0.25, 0.25]], "relaxed_in": "r²SCAN", "starting_structure": "a measured one from the Crystallography Open Database"}, "ground_state": {"method": "r²SCAN", "program": "dft", "energy_above_hull_meV_per_atom": 0, "magnetic_order": "none"}, "run_times": {"this_property": ["r²SCAN relaxation in a fixed cell for the elastic constants, 2 runs (3 atoms, 432 k-points, 3 steps): 5 to 9 s each on 4 vCPUs."]}}